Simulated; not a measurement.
{"formula": "Tl5BrCl4", "space_group": "R-3m", "property": "Bader charges", "method": {"name": "r²SCAN+rVV10, with Bader's analysis of the density", "program": "our DFT code", "known_error": "In our tests on over 100 crystals, our DFT code's and VASP's mean charges of an element differed by 0.01 e in the median, and by about 0.3 e at most, in perchlorates, where our DFT code's match a calculation with all the electrons."}, "notes": ["A Bader charge is not an oxidation state: in a salt it's usually smaller, and in an alloy it also counts how the atoms share the space.", "Our own script averages the atoms' charges, and gives any maximum of the density on a bond between two like atoms of a non-metal or metalloid to those atoms.", "The values leave out spin–orbit coupling.", "The remaining notes are on the crystal's structure and ground state.", "Without spin–orbit coupling, the gap in r²SCAN+rVV10 of a halide of Tl or Pb is typically about 10% too narrow.", "With spin–orbit coupling a gap in r²SCAN+rVV10 is usually too narrow, so it needn't be nearer the real one than the gap without."], "values": {"mean_charges_e": {"Tl": 0.72, "Br": -0.67, "Cl": -0.73}, "mean_basin_volumes_Å3": {"Tl": 32.2, "Br": 38.5, "Cl": 32.3}}, "structure": {"cell": {"a": 4.539, "c": 55.286}, "sites": [["Tl", "3a", 0, 0, 0], ["Tl", "6c", 0, 0, 0.2027], ["Tl", "6c", 0, 0, 0.3987], ["Br", "3b", 0, 0, 0.5], ["Cl", "6c", 0, 0, 0.098], ["Cl", "6c", 0, 0, 0.3007]], "relaxed_in": "r²SCAN+rVV10", "starting_structure": "a calculated one from the Alexandria database"}, "ground_state": {"method": "r²SCAN+rVV10", "program": "our DFT code", "energy_above_hull_meV_per_atom": 38, "magnetic_order": "none"}, "notes_on_the_results": {"notes": ["The remaining notes are on the crystal's structure and ground state.", "Another structure of this formula, one from the Materials Project in space group Cmmm, lies 34 meV per atom below the crystal."]}, "run_times": {"this_property": ["Our DFT code, r²SCAN+rVV10 single point with Bader charges (10 atoms, 128 k-points): 30 s on 4 vCPUs (Intel Xeon)."]}}